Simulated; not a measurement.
{"formula": "Ca3Ir2Ga4", "space_group": "C2/m", "property": "electric field gradients and quadrupole couplings", "method": {"name": "r²SCAN", "program": "dft", "known_error": "These runs use's own PAW data, which differ from the ground state's."}, "notes": ["The gradients are for atoms at rest. Vzz is the tensor's principal value of largest size. A coupling is the size of eQVzz/h, for the isotope's tabulated quadrupole moment Q (Stone, IAEA, INDC(NDS)-0833, 2021). A site's number counts its element's sites in the structure's order.", "Spin–orbit coupling is left out, which can move the gradients at and beside Ir. In our tests it moved some heavy elements' by next to nothing, and Bi's in Bi₂Se₃ by over half."], "caution": "Some of these results are doubtful; see the notes after them.", "values": {"sites": {"Ca1": {"Vzz_1e21_V_per_m2": -4.06, "asymmetry": 0.52, "isotope": "43Ca", "quadrupole_coupling_size_MHz": 4.0, "highest_NQR_line_MHz": 0.833}, "Ca2": {"Vzz_1e21_V_per_m2": 1.15, "asymmetry": 0.94, "isotope": "43Ca", "quadrupole_coupling_size_MHz": 1.13, "highest_NQR_line_MHz": 0.22}, "Ir": {"Vzz_1e21_V_per_m2": 16.3, "asymmetry": 0.05, "Vzz_axis": "at 81° to its shortest bond (to Ga)", "isotope": "191Ir", "quadrupole_coupling_size_MHz": 322, "highest_NQR_line_MHz": 161}, "Ga1": {"Vzz_1e21_V_per_m2": -12.4, "asymmetry": 0.69, "isotope": "69Ga", "quadrupole_coupling_size_MHz": 51.5, "highest_NQR_line_MHz": 27.7}, "Ga2": {"Vzz_1e21_V_per_m2": 11.0, "asymmetry": 0.03, "isotope": "69Ga", "quadrupole_coupling_size_MHz": 45.6, "highest_NQR_line_MHz": 22.8}}}, "structure": {"cell": {"a": 10.639, "b": 4.316, "c": 8.528, "beta": 106.63}, "sites": [["Ca", "2a", 0, 0, 0], ["Ca", "4i", 0.3851, 0, 0.6223], ["Ir", "4i", 0.3016, 0, 0.2296], ["Ga", "4i", 0.101, 0, 0.6424], ["Ga", "4i", 0.2859, 0, 0.93]], "relaxed_in": "r²SCAN", "starting_structure": "a calculated one from the Alexandria database"}, "ground_state": {"method": "r²SCAN", "program": "dft", "energy_above_hull_meV_per_atom": 52, "magnetic_order": "none"}, "notes_on_the_results": {"notes": ["By Löwdin's projections in the DFT code, Ir's d orbitals hold 8.15 electrons, and dxy + dx²−y² − (dxz + dyz)/2 − dz² is −0.13, with z along the axis of Vzz. These counts move charge from anions to cations, so they compare only between sites with like neighbours, and to about 0.03 electron. A positive imbalance makes Vzz more positive, but uneven p orbitals, which aren't counted, often outweigh it.", "The gradient at Ir is less sure than the known error says.", "At Ca1, Ca2, Ga1 and Ga2, a coarser mesh of k-points may change the gradient by up to a quarter, or by 0.04 × 10²¹ V/m² where it is small.", "Where the asymmetry is near 1, Vzz's sign and axis say little."]}, "run_times": {"this_property": ["r²SCAN single point with electric field gradients (9 atoms, 2,304 k-points): 53 s on 16 vCPUs (Intel Xeon).", "r²SCAN single point with electric field gradients on a coarser k-mesh as a check (9 atoms, 960 k-points): 1.8 min on 4 vCPUs (Intel Xeon).", "r²SCAN single point (9 atoms, 480 k-points): 16 s on 16 vCPUs (AMD EPYC).", "Together these used 26 vCPU-minutes."]}}